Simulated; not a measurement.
{"formula": "CsBi2Cl8", "space_group": "Cmmm", "property": "magnetic ground state among collinear orders", "method": {"name": "r²SCAN+rVV10", "program": "dft", "known_error": "On oxides and halides that come out as metals without a U in our tests, it told rightly whether a magnet has a net moment or is an antiferromagnet in 25 of 44, and gave moments to 32 of 38 that have no magnetic order. Its competing phases and elements may have used any of our builds. Put on one zero, their energies agreed within 0.13 meV per atom in nine of ten, but about one magnetic run in fifty ended in another state."}, "notes": ["The values leave out spin–orbit coupling."], "caution": "Some of these results are doubtful; see the notes after them.", "values": {"magnetic_order": "none", "kind_of_order_is_decided_in_this_method": true, "net_moment_μB_per_formula_unit": 0.0}, "structure": {"cell": {"a": 8.528, "b": 13.736, "c": 5.326}, "sites": [["Cs", "2a", 0, 0, 0], ["Bi", "4j", 0, 0.2991, 0.5], ["Cl", "4i", 0, 0.258, 0], ["Cl", "4l", 0, 0.5, 0.2458], ["Cl", "8q", 0.189, 0.1354, 0.5]], "relaxed_in": "r²SCAN+rVV10", "starting_structure": "a calculated one from the Alexandria database"}, "ground_state": {"method": "r²SCAN+rVV10", "program": "dft", "energy_above_hull_meV_per_atom": 40}, "notes_on_the_results": {"notes": ["No moments survive from a start with parallel spins. The first, coarse run had moments, which died in the relaxation.", "The ground state's Fermi level lies about 1.3 eV below a gap of about 0.6 eV, with 1 hole between them for every 11 atoms.", "By the formula's charges, its Bi has a partly filled s shell, so in the real crystal those ions may split into two valences and open a gap. In our tests BaBiO₃, SrBiO₃ and BiO₂ were metals with one Bi site, but had gaps in lower forms with two."]}}